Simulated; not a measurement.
{"formula": "SrYCuS3", "space_group": "P2_1/m", "property": "dielectric response", "method": {"name": "r²SCAN perturbation theory, at 0 K", "program": "dft", "known_error": "In our tests against measurements, in r²SCAN, electronic permittivities over 5, in transition metals' compounds, were typically 16% too high (12 crystals), and static ones under 20 in those compounds were 13% off (10, mostly measured at room temperature)."}, "notes": ["In our tests on crystals that have gaps under 1.5 eV and no Pb or Bi, the electronic permittivity was up to 40% off.", "Our six compounds of Cu had electronic permittivities 15 to 38% too high.", "The indices and the reflectance, at normal incidence, hold well below the gap and above the vibrations, and the polarisability is by Clausius and Mossotti's relation. A single permittivity is a mean over directions, and the single index and the reflectance follow from the mean electronic permittivity. The principal indices are listed lowest first, and the birefringence is their spread.", "Tensors have x along a and y in the plane of a and b, and a Born tensor is that of the atom at its site's listed position, with a row for each direction of the field. An element's sites are numbered in the structure's order.", "The listed frequencies are harmonic, at Γ and transverse, with each degenerate set given once. Stability away from Γ wasn't calculated.", "The remaining notes are on the crystal's structure and ground state.", "r²SCAN puts Cu's and Ag's filled d levels too high, so such a compound's gap is typically 0.6 to 1.1 eV too narrow, and can close."], "caution": "Some of these results are doubtful; see the notes after them.", "values": {"static_permittivity": 12.9, "electronic_permittivity": 5.68, "ionic_permittivity": 7.21, "refractive_index": 2.38, "principal_refractive_indices": [2.241, 2.445, 2.459], "birefringence": 0.218, "reflectance_below_the_gap": 0.167, "electronic_polarisability_Å3_per_formula_unit": 19.8, "static_permittivity_tensor": [[12.2, 0, 1.6], [0, 13.5, 0], [1.6, 0, 12.9]], "electronic_permittivity_tensor": [[5.31, 0, 0.46], [0, 5.98, 0], [0.46, 0, 5.76]], "born_charges_e": [{"site": "Sr", "mean": 2.72, "tensor": [[2.85, 0, -0.61], [0, 2.52, 0], [-0.58, 0, 2.78]]}, {"site": "Y", "mean": 3.66, "tensor": [[3.22, 0, 1.27], [0, 4.13, 0], [1.12, 0, 3.65]]}, {"site": "Cu", "mean": 0.46, "tensor": [[0.4, 0, -0.06], [0, 0.69, 0], [0.1, 0, 0.28]]}, {"site": "S1", "mean": -2.25, "tensor": [[-2.26, 0, -0.03], [0, -2.55, 0], [-0.05, 0, -1.94]]}, {"site": "S2", "mean": -2.55, "tensor": [[-2.79, 0, -0.28], [0, -2.76, 0], [-0.3, 0, -2.09]]}, {"site": "S3", "mean": -2.04, "tensor": [[-1.41, 0, -0.3], [0, -2.03, 0], [-0.28, 0, -2.67]]}], "infrared_active_frequencies_cm-1": [71, 75, 106, 115, 124, 154, 177, 195, 212, 220, 221, 231, 257, 285, 302], "permittivity_that_each_adds": [0.26, 0.02, 0.01, 0.29, 0.28, 0.92, 0.82, 1.56, 1.56, 0.42, 0.11, 0.24, 0.54, 0.1, 0.06], "other_optical_frequencies_cm-1": [63, 80, 90, 90, 112, 113, 124, 139, 180, 210, 210, 225, 228, 241, 252, 263, 283, 309], "highest_polar_longitudinal_frequency_cm-1": 324}, "structure": {"cell": {"a": 8.273, "b": 3.923, "c": 8.63, "beta": 103.63}, "sites": [["Sr", "2e", 0.187, 0.25, 0.2363], ["Y", "2e", 0.6718, 0.25, 0.1689], ["Cu", "2e", 0.0833, 0.25, 0.587], ["S", "2e", 0.1065, 0.25, 0.8618], ["S", "2e", 0.5624, 0.25, 0.8371], ["S", "2e", 0.7879, 0.25, 0.4881]], "relaxed_in": "r²SCAN", "starting_structure": "a calculated one from the Open Quantum Materials Database"}, "ground_state": {"method": "r²SCAN", "program": "dft", "energy_above_hull_meV_per_atom": 22, "magnetic_order": "none"}, "notes_on_the_results": {"notes": ["The k-mesh may be coarse for the vibrations. It wasn't refined further, since a small error in their forces would change the static permittivity by under 4%.", "The least direct gap is only 0.98 eV in r²SCAN, whose gaps are usually too narrow, so the electronic permittivity and the figures that grow with it may be too large. In our tests r²SCAN's ε∞ was 7% above measurement in GaAs, but 29% in Cu₂O, whose band edge has d states.", "Of the 7.21 that the ions add to the mean permittivity, 1.56 comes from the vibration at 212 cm⁻¹ (kinetic energy 73% S and 24% Y), 1.56 from that at 195 cm⁻¹ (69% S, 17% Y and 13% Cu) and 0.92 from that at 154 cm⁻¹ (61% Sr, 19% Y and 19% S). The lowest vibration that adds 0.1 or more is at 71 cm⁻¹ (46% Cu, 27% Sr and 18% S), and adds 0.26. The polar vibrations' mean frequency, weighted by what each adds and taken over inverse squares, is 166 cm⁻¹.", "The lowest optical vibration's kinetic energy is 47% Sr, 34% Y and 14% S, and the highest one's 93% S.", "The structure's symmetry forbids piezoelectricity.", "The remaining notes are on the crystal's structure and ground state.", "The crystal lies 22 meV per atom above another structure of this formula, one built by analogy with a form of SrGdCuS₃, in space group Pnma."]}, "run_times": {"this_property": ["r²SCAN DFPT Γ-point phonons, permittivity and Born charges with their ground state (12 atoms, 80 k-points, further k-points of its own for the field's response): 70 s on 16 vCPUs (Intel Xeon)."]}}